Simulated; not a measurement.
{"material": "amorphous Sb₅₃Te₂₆Se₂₁", "family": "infrared chalcogenide glasses", "design": {"base": "Sb", "second": "Te", "second_percent": 26, "third": "Se", "third_percent": 21, "fourth": null, "fourth_percent": 0}, "nominal_atomic_percent": {"Sb": 53.0, "Se": 21.0, "Te": 26.0}, "method": "A learned potential (a NEP) cooled 6 melts of about 100 atoms (starting temperature 1200 K) at 0.7 to 6.3 K/ps, under 0.3 GPa, and another, PET-MAD, annealed them. r²SCAN+rVV10 then relaxed each glass's atoms and volume at 0 K. The melts were cooled under a load, which was chosen to bring six trial glasses near their measured densities. So fast a quench leaves more disorder than a real glass has, and the composition may really crystallise or unmix. The cells were relaxed in r²SCAN+rVV10 at one k-point, without spin, first by VASP and then more tightly by our DFT code, which moved a cell's atoms by up to 1.01 Å. The density, the neighbours, the spectrum and HSE06's levels are our DFT code's, of the cells as it left them. The moduli, the formation energy and any dielectric constant are VASP's, of the cells as VASP had left them. A cell counts as relaxed if no force is over 0.15 eV/Å. A learned potential proposes how the ions follow a strain or a field, and directions in which it slides are pinned. That can leave one cell's modulus a fifth too high. The moduli are Voigt's averages, an upper bound. Neighbours are counted within 0.4 Å of the sum of their covalent radii but not across four-membered rings, and their means are over the atoms. The mean bond length averages each kind of bond's median. The formation energy is from the elements' crystals and molecules, whose runs had their own cutoff and k-meshes, with no correction. The electrons' responses are plain r²SCAN's. The spectrum is our DFT code's, of independent electrons on a 2×2×2 mesh, with the empty bands raised by HSE06's shift. Tauc's line is fitted where α is 100,000 to 400,000 per cm. The index is at 1550 nm, from that spectrum alone. The index leaves out the defects' absorption, below the Tauc gap or under 0.25 eV in r²SCAN. A nearly gapless cell's index can be a fifth from the others'. In plain r²SCAN the mean gap of the cells is 0.48 eV at Γ, but 0.29 eV on the spectrum's mesh, so a gap at Γ can overstate a cell's band gap.", "check_against_measurements": {"summary": "Against measurements on chalcogenide films and glasses, this method's mean error, and its root-mean-square error in a change, were: density 3% low and 4% (32 cases, and 1 with no value); Young's modulus 14% low and 20% (32 cases); index 7% high and 11% (18 cases); dielectric constant κ 4% high and 24% (8 cases, and 2 with no value); Tauc gap 22% low and 29% (27 cases). Over amorphous materials of all sorts, they were 1% high and 2% for 50 bond lengths, and 1% high and 13% for 53 coordination numbers. Between like materials the Tauc gap did no better than predicting no change. There were too few cases to judge dielectric constant κ. No formation energy or thermal conductivity was compared. The check didn't have our DFT code's relaxation, spectra and levels, so the errors with those are untested.", "properties": {"density": {"bar": "met", "least_change_taken_as_resolved": "10%"}, "Young's modulus": {"bar": "missed, with an error in a change of 20%, against a bar of 13% and 44% for predicting no change", "least_change_taken_as_resolved": "22%"}, "refractive index": {"bar": "missed, with an error in a change of 11%, against a bar of 3.5% and 22% for predicting no change", "least_change_taken_as_resolved": "13%"}, "mean bond length": {"bar": "missed, with an error in a change of 2.7% among films, against a bar of 2% and 22% for predicting no change", "least_change_taken_as_resolved": "4%"}, "mean coordination number": {"bar": "missed, with an error in a change of 13% (15% among films), against a bar of 10% and 69% for predicting no change", "least_change_taken_as_resolved": "17%"}}, "failed": {"Tauc gap, between like materials": "an error in a change of 29%, against a bar of 9% and 24% for predicting no change"}}, "density_g_per_cm3": {"mean": 5.73, "standard_error": 0.022, "cells": 6}, "youngs_modulus_gpa": null, "refractive_index": null, "tauc_gap_ev": {"mean": 0.629, "standard_error": 0.022, "cells": 6}, "mean_coordination": {"mean": 2.683, "standard_error": 0.019, "cells": 6}, "mean_bond_length_angstrom": {"mean": 2.808, "standard_error": 0.003, "cells": 6}, "formation_energy_ev_per_atom": {"mean": -0.026, "standard_error": 0.002, "cells": 6}, "reuss_lower_bound_on_youngs_modulus_gpa": null, "neighbours": {"Sb": {"Sb": {"number": 1.264, "median_distance_angstrom": 2.919}, "Se": {"number": 0.827, "median_distance_angstrom": 2.641}, "Te": {"number": 1.072, "median_distance_angstrom": 2.872}}, "Se": {"Sb": {"number": 2.087, "median_distance_angstrom": 2.641}}, "Te": {"Sb": {"number": 2.186, "median_distance_angstrom": 2.872}}}, "spectrum": {"note": "Near and below the gap it includes the defect states that so fast a quench leaves. There one cell's transition can dominate, and so coarse a mesh can exaggerate it.", "photon_energy_ev": [0.1, 0.6, 1.1, 1.6, 2.1, 2.6, 3.1, 3.6], "epsilon_2": [0.0, 2.545, 8.184, 14.922, 19.739, 20.48, 19.088, 16.223]}, "each_cells_hse06_gap_between_levels_at_gamma_ev": [0.717, 0.649, 0.542, 0.768, 0.764, 0.496], "hse06_shift_of_the_spectrum_ev": 0.243, "each_cells_refractive_index": [4.678, 4.865, null, 4.822, 4.68, 5.135], "notes_on_the_results": {"why_null": "Values of refractive_index and each_cells_refractive_index that aren't known to be sound are left out. Values of youngs_modulus_gpa and reuss_lower_bound_on_youngs_modulus_gpa that aren't known to be sound are left out.", "remarks": ["3 of the 6 melts showed Bragg peaks at first, and ended amorphous only when cooled again, faster.", "Cell 1 gave no response to a field. As VASP had left it, its ε∞ was very uneven or far too large, as a level in the gap can make it, and is left out.", "Cell 3 gave no response to a field. As VASP had left it, its gap in r²SCAN is under 0.25 eV on the spectrum's finer mesh, which is too narrow for a finite field, and its response is left out.", "Cell 4 gave no response to a field. The electrons didn't reach self-consistency.", "HSE06's highest filled and lowest empty levels at Γ may be a defect's.", "HSE06's shift is how much further apart it puts the six levels on each side of the gap, on average, than r²SCAN does.", "Tauc's line is fitted to the cells' mean r²SCAN spectrum of independent electrons, raised by HSE06's shift, where α is 100,000 to 400,000 cm⁻¹.", "The cells that have a spectrum have a mean density of 5.730 g/cm³."]}, "run_times": ["melt and quench on a learned NEP in LAMMPS, and an anneal on PET-MAD-S 1.6, 6 runs (99 to 101 atoms): 640 to 1,276 s each on 4 vCPUs (AMD EPYC, Intel Xeon).", "r²SCAN+rVV10 relaxation in our DFT code, 6 runs (99 to 101 atoms): 117 to 477 s each on 8 vCPUs (AMD EPYC).", "r²SCAN optical spectrum and HSE06 levels in our DFT code, 6 runs (99 to 101 atoms): 128 to 157 s each on 16 vCPUs (AMD EPYC)."]}